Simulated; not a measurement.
{"material": "monolayer Bi₂Se₃ on Ti₃C₂Cl₂", "family": "contacts to monolayer semiconductors", "design": {"channel": "Bi2Se3", "contact": "Ti3C2Cl2", "face": null}, "system": "monolayer Bi₂Se₃ on Ti₃C₂Cl₂", "channel": "Bi₂Se₃", "contact": "Ti₃C₂Cl₂", "contact_structure": "chlorine-ended MXene", "contact_face": "(0001)", "method": "One unstrained sheet on a slab of the contact, relaxed in r²SCAN+rVV10 by our DFT code, with 0.1 eV of Gaussian smearing, from a structure that the learned potential PET-MAD had chosen and relaxed. The Fermi level and the electrostatic potential are from r²SCAN+rVV10 single points in our DFT code. The work of separation is from r²SCAN+rVV10 single points on the whole and its two parts, in our DFT code. The free sheet's HSE06 band edges, from our DFT code, with spin–orbit shifts from HSE06 runs with and without the coupling in our DFT code, are placed by the electrostatic potential at the sheet's innermost atoms. The values are the cells' weighted mean. The check against measurements used spin–orbit shifts from r²SCAN+rVV10 in VASP, and wasn't repeated with the shifts that are used here.", "check_against_measurements": {"summary": "Against published spectra of 18 monolayers on clean conductors (such as those of Bruix et al.), hole barriers were 0.20 eV off (root mean square, and 0.64 at worst), and the change from one channel to another 0.13 eV off, while three monolayer transistors' electron barriers (Xing et al. and Liu et al.) were 0.16 to 0.63 eV under the calculated ones. The change from one contact to another is much less sure: in those spectra it was 0.23 eV off, no better than predicting no change (0.20), and in devices, mostly of thicker flakes that were calculated as one sheet, it was 0.34 eV off against 0.42, a gain that rests on one laboratory's series, with only 5 of 14 large calculated changes measured at half their size or more. One more measured contact gave no result, as its relaxation didn't settle. A later comparison, with one spectrum each of MoSSe, WSSe, PtTe₂, phosphorene, arsenene and PbI₂ (such as that of Sakano et al.), was worse: their hole barriers were 0.38 eV off (0.73 for phosphorene), and a change of channel 0.41 eV, against 0.73 for predicting none. Beyond those, only the dichalcogenides of Mo and W, PtSe₂, InSe and GaSe were compared. The other properties, the metallic compounds and most of the other contacts weren't.", "properties": {"electron barrier": {"bar": "missed, with an error of 0.23 eV in a change of contact in spectra, against 0.20 for predicting no change, though it met the bar in devices and, over all the spectra, for a change of channel", "least_change_taken_as_resolved": "0.45 eV"}, "hole barrier": {"bar": "missed, with an error of 0.23 eV in a change of contact in spectra, against 0.20 for predicting no change, though it met the bar in devices and, over all the spectra, for a change of channel", "least_change_taken_as_resolved": "0.45 eV"}}, "failed": {"a barrier's change between two contacts, against spectra": "an error in a change of 0.23 eV, against a bar of 0.40 and 0.20 for predicting no change, though it beat that against devices"}}, "limits": "This is an ideal, clean and static contact to an undoped sheet, unlike a metal that is evaporated straight onto one. The free sheet's edges are moved rigidly, which leaves out the contact's screening of the gap and the mixing of their states. Barriers read from transistors can be far lower. Only pure Fe, Co and Ni have spin, and no charge density wave is looked for, though a contact's free top layer can relax into one. The sheet can shift one thin slab's work function by up to about 0.3 eV.", "caution": "Some of these results are doubtful; see the notes after them.", "definitions": "The electron barrier is the sheet's conduction edge less the Fermi level, and the hole barrier the Fermi level less its valence edge. The spacing is between the two facing planes of atoms. The work of separation parts the two without letting either relax.", "free_sheet": {"structure": "quintuple layer", "lattice_A": [4.129, 4.129], "ionisation_energy_eV": 6.283, "electron_affinity_eV": 5.511}, "values": {"electron_barrier_eV": -0.731, "hole_barrier_eV": 1.502, "work_function_of_slab_underside_eV": 4.421, "vacuum_level_change_on_adding_sheet_eV": 0.366, "rigid_work_of_separation_J_per_m2": 0.245, "spacing_between_outer_planes_A": 3.361}, "cells": [{"contact_thickness": "1 layer", "contact_strains": [-0.0162, -0.0162], "area_A2": 59.07, "weight": 1, "values": {"electron_barrier_eV": -0.731, "hole_barrier_eV": 1.502, "work_function_of_slab_underside_eV": 4.421, "vacuum_level_change_on_adding_sheet_eV": 0.366, "rigid_work_of_separation_J_per_m2": 0.245, "spacing_between_outer_planes_A": 3.361}, "largest_force_eV_per_A": 0.001, "structure_from_learned_potential": {"cell_A": [[8.259, 0.0, 0.0], [-4.129, 7.152, 0.0], [0.0, 0.0, 32.499]], "symbols": ["Bi", "Bi", "Se", "Se", "Se", "Bi", "Bi", "Se", "Se", "Se", "Bi", "Bi", "Se", "Se", "Se", "Bi", "Bi", "Se", "Se", "Se", "Cl", "Cl", "Cl", "Cl", "Cl", "Cl", "Cl", "Ti", "Ti", "Ti", "Ti", "Ti", "Ti", "Ti", "C", "C", "C", "C", "C", "C", "C", "Ti", "Ti", "Ti", "Ti", "Ti", "Ti", "Ti", "C", "C", "C", "C", "C", "C", "C", "Ti", "Ti", "Ti", "Ti", "Ti", "Ti", "Ti", "Cl", "Cl", "Cl", "Cl", "Cl", "Cl", "Cl"], "positions_A": [[4.169, 7.035, 23.946], [6.244, 8.234, 20.058], [4.174, 9.425, 21.985], [4.181, 7.038, 18.51], [6.239, 8.23, 25.497], [2.106, 10.611, 23.948], [4.176, 11.81, 20.05], [2.114, 13.001, 21.986], [2.115, 10.62, 18.486], [4.174, 11.806, 25.499], [8.298, 7.034, 23.948], [10.367, 8.236, 20.054], [8.307, 9.422, 21.989], [8.303, 7.046, 18.486], [10.369, 8.23, 25.498], [6.234, 10.612, 23.948], [8.304, 11.803, 20.059], [6.242, 12.999, 21.985], [6.244, 10.621, 18.488], [8.302, 11.807, 25.497], [-0.002, -0.001, 15.091], [2.944, 1.022, 15.121], [0.583, 3.061, 15.117], [-1.771, 5.112, 15.119], [5.897, 2.035, 15.118], [3.544, 4.088, 15.12], [1.184, 6.124, 15.116], [2.949, 5.788, 13.4], [-2.357, 6.812, 13.401], [-0.591, 1.705, 13.4], [5.31, 3.747, 13.407], [4.72, 0.68, 13.406], [2.36, 2.725, 13.407], [0.0, 4.768, 13.406], [6.488, 0.339, 12.342], [1.181, 1.363, 12.343], [-1.18, 3.406, 12.344], [4.721, 5.447, 12.343], [4.13, 2.383, 12.347], [1.77, 4.425, 12.344], [-0.588, 6.47, 12.344], [0.0, 0.001, 11.059], [2.95, 1.024, 11.06], [0.59, 3.067, 11.059], [-1.77, 5.11, 11.059], [5.898, 2.045, 11.06], [3.54, 4.088, 11.06], [1.179, 6.132, 11.059], [2.95, 5.79, 9.775], [-2.36, 6.812, 9.775], [-0.59, 1.703, 9.775], [5.309, 3.746, 9.775], [4.719, 0.681, 9.775], [2.36, 2.725, 9.775], [0.0, 4.768, 9.775], [6.489, 0.341, 8.714], [1.18, 1.362, 8.714], [-1.18, 3.406, 8.714], [4.719, 5.45, 8.714], [4.13, 2.384, 8.714], [1.77, 4.428, 8.714], [-0.59, 6.471, 8.714], [0.0, 0.0, 7.0], [2.95, 1.022, 7.0], [0.59, 3.065, 7.0], [-1.77, 5.109, 7.0], [5.899, 2.044, 7.0], [3.54, 4.087, 7.0], [1.18, 6.131, 7.0]]}, "structure_after_dft": {"cell_A": [[8.259, 0.0, 0.0], [-4.129, 7.152, 0.0], [0.0, 0.0, 32.499]], "symbols": ["Bi", "Bi", "Se", "Se", "Se", "Bi", "Bi", "Se", "Se", "Se", "Bi", "Bi", "Se", "Se", "Se", "Bi", "Bi", "Se", "Se", "Se", "Cl", "Cl", "Cl", "Cl", "Cl", "Cl", "Cl", "Ti", "Ti", "Ti", "Ti", "Ti", "Ti", "Ti", "C", "C", "C", "C", "C", "C", "C", "Ti", "Ti", "Ti", "Ti", "Ti", "Ti", "Ti", "C", "C", "C", "C", "C", "C", "C", "Ti", "Ti", "Ti", "Ti", "Ti", "Ti", "Ti", "Cl", "Cl", "Cl", "Cl", "Cl", "Cl", "Cl"], "positions_A": [[4.175, 7.039, 23.885], [6.243, 8.233, 20.019], [4.173, 9.427, 21.941], [4.176, 7.036, 18.475], [6.239, 8.23, 25.441], [2.111, 10.616, 23.891], [4.176, 11.808, 20.001], [2.113, 12.998, 21.942], [2.11, 10.615, 18.448], [4.175, 11.807, 25.445], [8.305, 7.038, 23.891], [10.366, 8.234, 20.016], [8.305, 9.422, 21.949], [8.301, 7.044, 18.448], [10.371, 8.23, 25.442], [6.239, 10.616, 23.89], [8.305, 11.803, 20.019], [6.239, 12.998, 21.941], [6.243, 10.614, 18.449], [8.304, 11.809, 25.441], [-0.001, 0.001, 15.071], [2.946, 1.024, 15.1], [0.585, 3.063, 15.098], [-1.77, 5.114, 15.099], [5.898, 2.038, 15.096], [3.544, 4.09, 15.098], [1.185, 6.127, 15.096], [2.95, 5.789, 13.383], [-2.359, 6.812, 13.384], [-0.591, 1.704, 13.383], [5.31, 3.747, 13.389], [4.719, 0.68, 13.388], [2.359, 2.725, 13.389], [-0.0, 4.768, 13.388], [6.488, 0.34, 12.344], [1.18, 1.363, 12.345], [-1.181, 3.408, 12.346], [4.72, 5.449, 12.345], [4.129, 2.384, 12.348], [1.769, 4.426, 12.346], [-0.589, 6.471, 12.346], [0.0, 0.0, 11.073], [2.95, 1.022, 11.074], [0.59, 3.066, 11.074], [-1.77, 5.109, 11.074], [5.898, 2.044, 11.074], [3.54, 4.086, 11.074], [1.18, 6.13, 11.074], [2.95, 5.79, 9.801], [-2.36, 6.812, 9.801], [-0.59, 1.703, 9.801], [5.309, 3.746, 9.801], [4.719, 0.681, 9.801], [2.36, 2.725, 9.801], [0.0, 4.768, 9.801], [6.489, 0.341, 8.763], [1.18, 1.362, 8.763], [-1.18, 3.406, 8.763], [4.719, 5.45, 8.763], [4.13, 2.384, 8.763], [1.77, 4.428, 8.763], [-0.59, 6.471, 8.763], [0.0, 0.0, 7.05], [2.95, 1.022, 7.05], [0.59, 3.065, 7.05], [-1.77, 5.109, 7.05], [5.899, 2.044, 7.05], [3.54, 4.087, 7.05], [1.18, 6.131, 7.05]]}}], "notes_on_the_results": {"notes": ["in the slab's own method the sheet's conduction edge lies at −0.22 eV from the Fermi level, so with 0.1 eV of smearing electrons enter that band and hold the Fermi level there; the electron barrier uses HSE06's edge with its spin–orbit shift, which lies at −0.51 eV from that one", "a negative electron barrier means that there is none, and its size is overstated, by up to 0.51 eV, since in the slab's own method, which has no spin–orbit coupling, that band begins to fill so much later"]}, "run_times": ["starting structure from the learned potential PET-MAD (69 atoms): 30 s on 16 vCPUs (AMD EPYC).", "r²SCAN+rVV10 relaxation in our DFT code (69 atoms): 681 s on 16 vCPUs (AMD EPYC).", "r²SCAN+rVV10 single point in our DFT code (69 atoms): 190 s on 60 vCPUs (Intel Xeon).", "r²SCAN+rVV10 single points on the whole and its two parts in our DFT code (69 atoms): 301 s on 16 vCPUs (Intel Xeon).", "HSE06 run on the free sheet of Bi₂Se₃ for its spin–orbit shifts, without the coupling, started from r²SCAN, in our DFT code (5 atoms): 58 s on 16 vCPUs (Intel Xeon).", "HSE06 run on the free sheet of Bi₂Se₃ for its spin–orbit shifts, with the coupling, started from r²SCAN, in our DFT code (5 atoms): 725 s on 16 vCPUs (Intel Xeon)."]}